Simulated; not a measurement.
{"formula": "Hf2TiZn", "space_group": "P4/mmm", "property": "relaxed structure and formation energy", "method": {"name": "r²SCAN", "program": "dft", "known_error": "On alloys and other crystals with few anions or none in our tests, it missed measured formation enthalpies by 0.05 eV per atom and volumes by 1.5% on average. Its competing phases and elements may have used any of our builds. Put on one zero, their energies agreed within 0.13 meV per atom in nine of ten, but about one magnetic run in fifty ended in another state."}, "notes": ["A learned potential took the relaxation's first steps, and DFT finished it. No distortion of lower symmetry was looked for, except any that an order of spins or orbitals brings, so the crystal may be unstable against one.", "The values with spin–orbit coupling rest on a further run, with no atom moved and the spins started along c. All the others leave it out.", "The hull is built from a list of measured and predicted phases of these elements, in the same method. Most of those were relaxed by a learned potential and then loosely by DFT, which in a few left the potential's cell as it was.", "In our tests the cohesive energies of 22 transition metals missed by 0.4 eV per atom on average, and a compound carries its elements' errors in proportion.", "The states at the Fermi level are averaged over about 0.1 eV.", "The formation energy is relative to hcp Hf, ω-Ti (lower in r²SCAN than its usual form) and hcp Zn.", "Our list of phases has no other structure of this formula, so none was compared.", "r²SCAN can give a metal moments that are too large, or that the real one lacks, and can choose the wrong order."], "structure": {"cell": {"a": 3.276, "c": 7.102}, "sites": [["Hf", "2g", 0, 0, 0.2583], ["Ti", "1c", 0.5, 0.5, 0], ["Zn", "1d", 0.5, 0.5, 0.5]], "relaxed_in": "r²SCAN", "before_relaxation": {"source": "a calculated one from the Alexandria database", "space_group": "P4/mmm", "cell": {"a": 3.201, "c": 7.462}, "sites": [["Hf", "2g", 0, 0, 0.2567], ["Ti", "1c", 0.5, 0.5, 0], ["Zn", "1d", 0.5, 0.5, 0.5]]}}, "values": {"formation_energy_eV_per_atom": -0.103, "energy_above_hull_meV_per_atom": 50, "cohesive_energy_eV_per_atom": 4.82, "band_gap_eV": 0.0, "states_at_fermi_level_per_eV_per_atom": 0.86, "unenhanced_sommerfeld_coefficient_mJ_per_K2_per_mol_of_atoms": 2.02, "density_g_per_cm3": 10.24, "volume_Å3_per_atom": 19.06, "magnetic_order": "antiferromagnetic", "kind_of_order_is_decided_in_this_method": true, "net_moment_μB_per_formula_unit": 0.0, "formation_energy_with_spin_orbit_eV_per_atom": -0.109, "band_gap_with_spin_orbit_eV": 0.0, "states_at_fermi_level_with_spin_orbit_per_eV_per_atom": 0.85, "dimensions_of_bonding": 3, "is_polar": false, "nearest_neighbours_Å": {"Hf–Zn": 2.88, "Hf–Ti": 2.95}, "neighbours": {"Hf": "4 Zn at 2.88 Å, 4 Ti at 2.95 Å and 6 Hf (4 at 3.28, 1 at 3.43 and 1 at 3.67 Å)", "Ti": "8 Hf at 2.95 Å and 4 Ti at 3.28 Å", "Zn": "8 Hf at 2.88 Å and 4 Zn at 3.28 Å"}, "shortest_distances_of_other_pairs_Å": {"Ti–Zn": 3.55}, "lowest_mixture_of_other_formulas": [{"formula": "Hf2Zn", "space_group": "I4/mmm", "share_of_atoms": 0.625, "formation_energy_eV_per_atom": -0.202, "structure_is_from": "the Materials Project"}, {"formula": "HfTi2", "space_group": "P6/mmm", "share_of_atoms": 0.25, "formation_energy_eV_per_atom": -0.017, "structure_is_from": "OQMD"}, {"formula": "Ti2Zn", "space_group": "I4/mmm", "share_of_atoms": 0.125, "formation_energy_eV_per_atom": -0.18, "structure_is_from": "the Materials Project"}], "energy_above_that_mixture_meV_per_atom": 50}, "run_times": {"relaxation_and_ground_state": ["The learned potential PET-MAD, first guess at the structure, which DFT may not use (4 atoms): 11 s on 4 vCPUs (AMD EPYC).", "r²SCAN single point, 25 runs: from 6 s (4 atoms, 512 k-points, light settings) to 49 s (8 atoms, 576 k-points, spin-polarised) on 4 vCPUs (AMD EPYC), summing to 6.3 min.", "r²SCAN single point (8 atoms, 1,728 k-points, spin-polarised): 33 s on 16 vCPUs (AMD EPYC).", "r²SCAN relaxation, 4 runs (4 atoms, 486 k-points): from 9 s (2 steps) to 28 s (spin-polarised, 6 steps) on 4 vCPUs (AMD EPYC), summing to 74 s.", "r²SCAN relaxation, 4 runs: from 12 s (4 atoms, 2,700 k-points, 6 steps) to 31 s (8 atoms, 576 k-points, spin-polarised, 6 steps) on 16 vCPUs (AMD EPYC), summing to 81 s.", "r²SCAN single point with band energies (8 atoms, 576 k-points, bands at 157 k-points, spin-polarised): 21 s on 16 vCPUs (AMD EPYC).", "r²SCAN single point with density of states (8 atoms, 128 k-points, 1,024-point k-mesh for the density of states, spin-polarised): 16 s on 16 vCPUs (AMD EPYC).", "r²SCAN+SOC single point with density of states (8 atoms, 128 k-points, 1,024-point k-mesh for the density of states): 33 s on 16 vCPUs (AMD EPYC).", "Together these used 80 vCPU-minutes."]}}